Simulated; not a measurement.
{"formula": "Ti2SnP", "space_group": "R3m", "property": "electric field gradients and quadrupole couplings", "method": {"name": "r²SCAN", "program": "dft", "known_error": "In our tests on 74 crystals, 83 quadrupole couplings of various elements lay typically 10% from the measured ones, and within 25% four times in five, though small ones can be far off."}, "notes": ["The gradients are for atoms at rest. Vzz is the tensor's principal value of largest size. A coupling is the size of eQVzz/h, for the isotope's tabulated quadrupole moment Q (Stone, IAEA, INDC(NDS)-0833, 2021). A site's number counts its element's sites in the structure's order.", "Spin–orbit coupling is left out, which can move the gradients at and beside Sn. In our tests it moved some heavy elements' by next to nothing, and Bi's in Bi₂Se₃ by over half.", "The remaining notes are on the crystal's structure and ground state.", "r²SCAN puts grey tin, the reference for Sn, about 0.1 eV per atom too far below white tin, the metal (against the real difference in Mehl et al., arXiv:2010.07168). So a metal's formation energy can be about 0.1 eV too high for each Sn atom, as our fit to measured intermetallics also finds, with a wide scatter. That changes its energy above the hull only where elemental Sn is a competing phase."], "caution": "Some of these results are doubtful; see the notes after them.", "values": {"sites": {"Ti1": {"Vzz_1e21_V_per_m2": 0.0}, "Ti2": {"Vzz_1e21_V_per_m2": 0.31, "asymmetry": 0.0, "Vzz_axis": "along c", "isotope": "49Ti", "quadrupole_coupling_size_MHz": 1.84, "highest_NQR_line_MHz": 0.393}, "Sn": {"Vzz_1e21_V_per_m2": -24.7, "asymmetry": 0.0}, "P": {"Vzz_1e21_V_per_m2": 0.35, "asymmetry": 0.0}}}, "structure": {"cell": {"a": 3.428, "c": 21.216}, "sites": [["Ti", "3a", 0, 0, 0], ["Ti", "3a", 0, 0, 0.2049], ["Sn", "3a", 0, 0, 0.4344], ["P", "3a", 0, 0, 0.6028]], "relaxed_in": "r²SCAN", "starting_structure": "a calculated one from the Alexandria database"}, "ground_state": {"method": "r²SCAN", "program": "dft", "energy_above_hull_meV_per_atom": 85, "magnetic_order": "none"}, "notes_on_the_results": {"notes": ["At Ti1, Vzz is under 0.005 in size, and is counted as zero.", "At Sn and P, a coarser mesh of k-points may change the gradient by up to a quarter, or by 0.04 × 10²¹ V/m² where it is small."]}, "run_times": {"this_property": ["r²SCAN single point with electric field gradients (4 atoms, 17,150 k-points): 29 s on 16 vCPUs (AMD EPYC).", "r²SCAN single point with electric field gradients (4 atoms, 5,776 k-points): 51 s on 4 vCPUs (AMD EPYC).", "Together these used 11 vCPU-minutes."]}}